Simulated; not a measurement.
{"material": "amorphous SiO₂/largely crystalline HfO₂ with an oxide layer of La, at 3.6×10¹⁴ cations/cm²", "family": "thinner and thicker dipole layers between amorphous silica and largely crystalline hafnia", "design": {"dopant": "La", "codopant": null, "share": 50, "cations": 4}, "added_cations_1e14_per_cm2": {"La": 3.63}, "method": "Learned potentials made this structure. NEP89 quenched the two films, and PET-MAD relaxed them, and then, with every mass set to 25 u, melted the middle of the stack at 5000 K, held it at 3200 K for 4.5 ps, cooled it to 1400 K in 9 ps and then to 100 K, and relaxed it. r²SCAN at 500 eV (PAW, Γ point, dipole correction) then relaxed it for up to 12 steps, towards 0.12 eV/Å. Atoms tagged 0 stayed where the potentials put them, and those tagged 2 moved as one body. The undoped stacks' and crystalline oxides' values were calculated beforehand in the DFT code, with the same PAW files. A threshold shift is the vacuum step of a blank, which is the same stack with a layer of HfO₂, less this stack's. The blank's layer has as many cations as this one. What HSE06 adds to the blank is taken from a blank with eight. No cell was tested for whether bonds still join the silica to the hafnia.", "check_against_measurements": "At this dose the method failed its check. With La, Al and Y, mean shifts from the blank were 0.165 V off, where predicting no shift gives 0.166, though the three came out in the measured order. From the stack with no layer, which wasn't the check's zero, they were 0.05 V off. The measured values were interpolated or scaled from other doses, and the other elements and quantities are unchecked at this one. Measured with La alone, in other stacks: −55 mV for each 10¹⁴/cm² (Suarez-Segovia et al., IEEE Electron Device Letters), and −0.35 V from a cap of unknown dose (Sato et al., VLSI Symposium 2008).", "limits": "There is no silicon channel, gate metal or fixed charge, and the layer was put at the interface by hand. The potentials have no explicit long-range electrostatics. PET-MAD's energies favour large dipoles more than r²SCAN's do, so it probably exaggerates differences between layers. The slab's free faces can set its gap. The melt's height is fixed by an assumed volume for each oxide, which the added thickness mostly repeats.", "note": "This is one small glass. Its step scatters from glass to glass by 0.6 to 1.2 V, depending on the layer, so only the mean of many is a prediction. A state's shares are as the DFT code divides it among the atoms, and another division would give other shares.", "zero_of_the_shifts": "The blank only adds HfO₂ to HfO₂, which should shift nothing, yet its vacuum step lies 0.21 ± 0.05 V from that of the stack with no layer, for an unknown cause. So the zero of these shifts is unsure by about that much, and those from the blank were mostly more negative than the measured ones.", "threshold_shift_of_all_cells_V": {"mean": -0.358, "standard_error": 0.069, "cells": 128, "mean_from_the_stack_with_no_layer": -0.145}, "r2SCAN": {"vacuum_step_hafnia_less_silica_eV": -0.734, "slab_gap_eV": 4.36, "highest_filled_state_shares": {"O": 0.95, "Si": 0.0, "Hf": 0.03, "La": 0.02}, "lowest_empty_state_shares": {"O": 0.44, "Si": 0.02, "Hf": 0.15, "La": 0.38}, "threshold_shift_V": -0.609, "largest_force_left_eV_per_angstrom": 0.093, "dopants": {"La": {"effective_coordination_number": 5.29, "oxygen_bond_angstrom": 2.429, "share_of_its_oxygens_on_Si": 0.5, "share_of_its_oxygens_on_Hf": 0.61}}, "Si_O_Si_bridges": 45, "oxygens_on_one_Si": 6, "O_O_bonds": 0}, "structure_from_the_learned_potentials": {"cell_angstrom": [10.5, 10.5, 28.0], "elements": "O O O O O Si Si O Si Si Si O Si Si O O O Si O Si Si O O Si Si Si O O O O O Si O O O O O O O O Si O O O Si O O O O O O O O Si O O O Si Si O Si Si Si O Si O Si O O O O O Hf O O O Hf O Hf O O O O O O O Hf O O O Hf Hf O O O O Hf O O O O O O Hf Hf O Hf O Hf O O Hf O O Hf Hf O O Hf O Hf O Hf O Hf O Hf O O Hf O Hf O O Hf O O O O O O O Hf Hf La O La O La O O O O La", "tags": "1010110000001111001011010011000100110011101000010101110010110100101101102112222212121122122122212121111111122221112221122112111222121212212112111111111111", "positions_angstrom": [[9.551, 7.362, 10.339], [6.463, 9.793, 5.308], [8.444, 6.046, 12.264], [7.145, 3.904, 5.689], [6.232, 5.215, 13.294], [9.208, 0.84, 8.997], [5.062, 9.721, 6.146], [4.737, 3.018, 6.232], [2.286, 0.317, 6.226], [1.471, 7.931, 7.495], [6.609, 5.971, 8.581], [3.157, 4.156, 7.962], [2.628, 6.448, 11.604], [8.624, 6.067, 10.654], [1.128, 8.211, 9.056], [3.95, 6.0, 12.422], [5.326, 6.929, 8.207], [5.747, 4.28, 6.424], [3.067, 7.912, 10.953], [3.699, 2.698, 7.422], [10.482, 8.675, 10.105], [4.348, 1.053, 14.122], [3.79, 0.089, 5.59], [4.622, 5.203, 13.664], [8.681, 3.822, 6.257], [6.807, 9.943, 8.575], [9.624, 9.952, 9.693], [4.436, 1.624, 11.377], [4.597, 8.189, 6.036], [6.177, 4.528, 7.975], [0.676, 4.201, 8.601], [3.604, 1.59, 9.986], [8.748, 3.639, 7.877], [8.982, 10.395, 5.369], [1.39, 6.491, 12.65], [7.08, 6.031, 10.113], [1.889, 9.407, 6.938], [8.011, 6.479, 7.861], [9.732, 2.161, 9.783], [7.585, 0.862, 8.88], [2.172, 4.188, 9.283], [4.516, 2.015, 8.641], [7.808, 6.945, 14.446], [9.978, 0.842, 7.585], [9.97, 1.032, 5.969], [5.452, 10.163, 7.685], [8.366, 7.775, 5.546], [2.435, 2.746, 10.036], [2.732, 6.909, 7.243], [0.899, 9.215, 11.379], [0.962, 0.732, 5.362], [0.892, 2.691, 15.356], [2.921, 0.057, 9.972], [2.536, 9.427, 11.124], [9.45, 2.54, 5.61], [2.49, 1.681, 7.099], [6.262, 7.687, 12.206], [7.912, 9.303, 5.887], [6.911, 9.126, 11.693], [6.674, 9.209, 10.027], [9.066, 6.73, 6.601], [7.09, 6.621, 13.068], [4.341, 6.862, 6.897], [4.889, 5.607, 5.992], [4.562, 0.556, 12.626], [9.337, 5.275, 5.919], [9.754, 3.649, 9.131], [8.407, 9.116, 12.264], [0.046, 7.358, 6.931], [2.39, 5.417, 10.313], [9.309, 4.681, 10.275], [7.828, 9.237, 7.521], [9.554, 9.469, 21.152], [9.277, 5.956, 18.953], [6.824, 4.862, 16.665], [0.167, 0.719, 20.872], [6.885, 7.718, 22.243], [5.734, 2.469, 22.682], [4.294, 2.467, 21.162], [2.926, 9.46, 22.625], [9.283, 9.488, 18.98], [0.482, 5.969, 22.688], [3.781, 3.857, 13.853], [5.734, 5.972, 22.682], [10.362, 5.86, 15.155], [6.772, 2.574, 18.254], [6.886, 4.22, 22.248], [2.925, 5.964, 22.636], [4.077, 9.543, 19.031], [0.167, 4.217, 20.875], [9.551, 2.469, 21.155], [2.765, 7.88, 18.57], [2.889, 0.717, 20.677], [5.414, 4.217, 20.866], [2.926, 2.459, 22.641], [3.966, 7.945, 17.006], [9.553, 5.969, 21.151], [4.059, 2.369, 19.066], [0.482, 2.466, 22.692], [9.252, 2.461, 19.017], [4.014, 0.676, 16.874], [0.545, 9.344, 15.233], [9.382, 0.747, 17.053], [5.562, 2.278, 16.601], [10.327, 6.043, 17.14], [3.154, 10.094, 12.495], [0.097, 9.426, 17.269], [5.416, 7.715, 20.857], [4.297, 5.965, 21.162], [2.892, 7.705, 20.676], [8.173, 2.473, 22.62], [7.834, 7.73, 18.547], [1.562, 2.502, 18.658], [3.814, 5.974, 18.829], [1.634, 7.714, 22.261], [1.632, 4.214, 22.268], [8.142, 4.219, 20.663], [9.196, 7.804, 17.01], [5.241, 6.094, 17.042], [8.142, 0.723, 20.663], [6.883, 0.72, 22.245], [6.655, 5.998, 18.83], [2.741, 0.765, 18.549], [8.173, 9.47, 22.613], [2.966, 4.039, 18.536], [1.197, 7.476, 17.428], [7.951, 0.741, 18.494], [2.89, 4.207, 20.684], [0.483, 9.467, 22.689], [4.299, 9.465, 21.154], [1.461, 4.763, 17.336], [1.634, 0.715, 22.263], [9.296, 4.095, 17.006], [0.17, 7.72, 20.867], [7.825, 4.308, 18.504], [5.734, 9.469, 22.675], [8.174, 5.973, 22.615], [1.365, 0.675, 16.999], [8.144, 7.717, 20.66], [6.758, 9.484, 18.894], [6.686, 2.667, 15.121], [5.412, 0.719, 20.86], [0.092, 2.404, 17.272], [5.377, 9.482, 17.417], [2.197, 0.633, 14.871], [1.563, 9.532, 18.772], [8.088, 4.33, 14.866], [4.233, 3.976, 16.97], [1.986, 4.73, 14.918], [6.607, 0.483, 16.877], [6.439, 7.789, 16.994], [4.49, 6.0, 15.103], [5.918, 10.242, 12.338], [9.99, 7.882, 13.682]]}, "structure_after_r2SCAN": {"cell_angstrom": [10.5, 10.5, 28.0], "elements": "O O O O O Si Si O Si Si Si O Si Si O O O Si O Si Si O O Si Si Si O O O O O Si O O O O O O O O Si O O O Si O O O O O O O O Si O O O Si Si O Si Si Si O Si O Si O O O O O Hf O O O Hf O Hf O O O O O O O Hf O O O Hf Hf O O O O Hf O O O O O O Hf Hf O Hf O Hf O O Hf O O Hf Hf O O Hf O Hf O Hf O Hf O Hf O O Hf O Hf O O Hf O O O O O O O Hf Hf La O La O La O O O O La", "tags": "1010110000001111001011010011000100110011101000010101110010110100101101102112222212121122122122212121111111122221112221122112111222121212212112111111111111", "positions_angstrom": [[9.581, 7.377, 10.329], [6.463, 9.793, 5.308], [8.42, 6.099, 12.234], [7.145, 3.904, 5.689], [6.216, 5.223, 13.111], [9.214, 0.844, 9.0], [5.062, 9.721, 6.146], [4.737, 3.018, 6.232], [2.286, 0.317, 6.226], [1.471, 7.931, 7.495], [6.609, 5.971, 8.581], [3.157, 4.156, 7.962], [2.658, 6.484, 11.489], [8.641, 6.091, 10.635], [1.148, 8.221, 9.054], [3.997, 5.861, 12.123], [5.326, 6.929, 8.207], [5.747, 4.28, 6.424], [3.117, 7.987, 10.951], [3.699, 2.698, 7.422], [10.512, 8.693, 10.103], [4.427, 1.181, 14.115], [3.79, 0.089, 5.59], [4.607, 5.172, 13.458], [8.681, 3.822, 6.257], [6.807, 9.943, 8.575], [9.64, 9.958, 9.684], [4.469, 1.695, 11.364], [4.597, 8.189, 6.036], [6.177, 4.528, 7.975], [0.676, 4.201, 8.601], [3.612, 1.643, 9.994], [8.748, 3.639, 7.877], [8.982, 10.395, 5.369], [1.471, 6.482, 12.579], [7.095, 6.04, 10.102], [1.889, 9.407, 6.938], [8.011, 6.479, 7.861], [9.733, 2.168, 9.789], [7.593, 0.859, 8.882], [2.169, 4.224, 9.26], [4.516, 2.015, 8.641], [7.673, 7.05, 14.336], [9.978, 0.842, 7.585], [9.97, 1.032, 5.969], [5.452, 10.163, 7.685], [8.366, 7.775, 5.546], [2.458, 2.817, 10.069], [2.732, 6.909, 7.243], [0.93, 9.26, 11.365], [0.962, 0.732, 5.362], [0.717, 2.81, 15.059], [2.917, 0.122, 9.98], [2.565, 9.488, 11.132], [9.45, 2.54, 5.61], [2.49, 1.681, 7.099], [6.183, 7.733, 12.101], [7.912, 9.303, 5.887], [6.858, 9.164, 11.646], [6.615, 9.221, 9.999], [9.066, 6.73, 6.601], [7.003, 6.669, 12.964], [4.341, 6.862, 6.897], [4.889, 5.607, 5.992], [4.604, 0.651, 12.622], [9.337, 5.275, 5.919], [9.755, 3.655, 9.131], [8.361, 9.161, 12.165], [0.046, 7.358, 6.931], [2.331, 5.54, 10.165], [9.318, 4.688, 10.283], [7.828, 9.237, 7.521], [9.341, 9.58, 20.811], [9.086, 6.084, 18.614], [6.752, 4.999, 16.287], [-0.046, 0.83, 20.532], [6.672, 7.829, 21.902], [5.521, 2.579, 22.341], [4.082, 2.578, 20.822], [2.713, 9.571, 22.284], [9.095, 9.57, 18.65], [0.269, 6.08, 22.347], [3.802, 3.82, 13.732], [5.522, 6.083, 22.341], [10.255, 5.937, 14.877], [6.587, 2.666, 17.763], [6.673, 4.33, 21.907], [2.712, 6.074, 22.295], [3.909, 9.639, 18.69], [-0.046, 4.328, 20.535], [9.338, 2.58, 20.814], [2.624, 7.981, 18.237], [2.676, 0.828, 20.336], [5.201, 4.328, 20.525], [2.713, 2.57, 22.3], [3.809, 8.026, 16.661], [9.34, 6.08, 20.81], [3.872, 2.467, 18.753], [0.269, 2.577, 22.351], [9.035, 2.568, 18.674], [3.77, 0.74, 16.561], [0.464, 9.498, 14.98], [9.176, 0.843, 16.73], [5.387, 2.298, 15.968], [10.2, 6.143, 16.868], [3.194, 10.186, 12.49], [-0.059, 9.533, 17.031], [5.203, 7.826, 20.516], [4.084, 6.076, 20.821], [2.679, 7.816, 20.336], [7.96, 2.583, 22.279], [7.677, 7.847, 18.191], [1.397, 2.659, 18.309], [3.664, 6.085, 18.516], [1.421, 7.825, 21.92], [1.42, 4.325, 21.927], [7.929, 4.33, 20.322], [9.068, 7.916, 16.646], [5.143, 6.172, 16.736], [7.929, 0.834, 20.322], [6.67, 0.83, 21.905], [6.469, 6.086, 18.482], [2.568, 0.887, 18.242], [7.96, 9.58, 22.272], [2.853, 4.152, 18.19], [1.03, 7.609, 17.141], [7.709, 0.885, 18.116], [2.677, 4.317, 20.343], [0.27, 9.577, 22.348], [4.086, 9.576, 20.813], [1.376, 4.949, 16.999], [1.422, 0.826, 21.923], [9.19, 4.207, 16.712], [-0.043, 7.83, 20.526], [7.626, 4.383, 18.129], [5.521, 9.58, 22.334], [7.961, 6.083, 22.274], [1.145, 0.793, 16.742], [7.931, 7.827, 20.319], [6.582, 9.618, 18.519], [6.719, 2.742, 14.694], [5.199, 0.83, 20.52], [-0.095, 2.492, 16.978], [5.191, 9.577, 17.06], [2.019, 0.768, 14.662], [1.407, 9.638, 18.484], [8.149, 4.383, 14.543], [4.15, 4.065, 16.648], [1.891, 4.86, 14.61], [6.391, 0.565, 16.447], [6.292, 7.898, 16.667], [4.386, 6.101, 14.784], [5.929, 10.303, 12.331], [9.842, 7.991, 13.648]]}, "run_times": ["melt and quench of 2 cells with the learned potential PET-MAD, 64 runs (154 atoms): 1,943 to 4,357 s each on 4 vCPUs (AMD EPYC, Intel Xeon).", "r²SCAN relaxation, 128 runs (154 atoms): 103 to 865 s each on 16 vCPUs (AMD EPYC, Intel Xeon).", "HSE06 single point, 4 runs (154 atoms): 361 to 417 s each on 16 vCPUs (AMD EPYC)."]}